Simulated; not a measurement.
{"material": "amorphous Al₀.₇Ba₀.₃O₁.₃₅ on 4H-SiC", "family": "amorphous insulators on GaN and silicon carbide", "design": {"channel": "4H-SiC", "host": "Al", "guest": "Ba", "share": 0.3, "nitrogen": 0}, "what": "one cell of amorphous Al₀.₇Ba₀.₃O₁.₃₅", "formula": "Al34Ba14O65", "method": "Quenched from the melt with the learned potential PET-MAD, which also gave the vibrations, and relaxed with its cell in r²SCAN (our DFT code). The gap with vibrations is from one snapshot, so its difference from the gap at rest is noisy. A gap is at Γ. It passes over one filled level for every 20 anions, and up to as many empty ones that are spread over fewer than ten atoms. Our DFT code is version 0.2.0, and VASP is version 6.6.1, in our patched build r10. PET-MAD gives forces in two ways, as the gradient of its energy and by a quicker direct prediction, which needn't agree with it. This cell was quenched with the gradient, and the glasses in the method's own check against measurements with the direct forces. The optical permittivity is from r²SCAN in VASP.", "check_against_measurements": {"summary": "Barriers for holes were compared with 18 photoemission values from three groups, mostly of simple oxides on GaN. A change of insulator within one group's values was 0.63 eV off, against 1.03 eV for predicting no change, but among the metal oxides alone it was hardly better than predicting no change. Barriers for electrons failed the same check (1.6 eV off, no better than no change), and oxynitrides, the interface's own dipole and the other properties are unchecked.", "properties": {"barrier for holes": {"bar": "missed, with an error in a change of 0.63 eV, where 0.5 was allowed and predicting no change gives 1.03", "least_change_taken_as_resolved": "0.65 eV"}}, "failed": {"barrier for electrons": "an error in a change of 1.63 eV, against a bar of 0.50 and 1.60 for predicting no change"}}, "known_limit": "Against 12 measured cases on GaN and SiC, ten of this method's conduction edges were within about 0.8 eV, as often high as low. MgO's was about 3 eV too low, and that of an oxide of Al and Ti 1.5 eV too high. So a change in the barrier for electrons between insulators was no better than predicting none.", "caveats": ["By our own rule, a cell is partly crystallised if its cations' strongest Bragg peak is over half a perfect crystal's. Glassy ones have 0.15 to 0.4 of it, and some lie between.", "The hybrid's gaps of these glasses can miss those of real films by about 2 eV either way. Silica's is 9.9 eV against a measured 8.9 (Afanas'ev and Stesmans, 2000), and MgO's barriers on GaN are 2.3 eV for holes and 0.1 for electrons, against a measured 1.2 and 2.8 (Supardan and colleagues, 2019)."], "quench_ps": 13.8, "partly_crystallised": false, "density_g_cm3": 3.766, "optical_permittivity_zz": 2.818, "gap_ev": {"r2scan": 3.979, "hse06": 4.995, "dielectric_dependent_pbe0": 6.699, "dielectric_dependent_pbe0_with_vibrations": 6.368}, "cations": {"Al": {"anions_around": 4.147, "median_bond_angstrom": 1.772}, "Ba": {"anions_around": 6.071, "median_bond_angstrom": 2.789}}, "largest_force_left_ev_angstrom": 0.053, "structure_from_learned_potential": {"lattice_angstrom": [[12.017, 0.0, 0.0], [0.0, 12.017, 0.0], [0.0, 0.0, 12.017]], "sites_fractional": [["Ba", 0.3072, 0.9098, 0.7148], ["Al", 0.9337, 0.2002, 0.4794], ["Al", 0.9803, 0.0062, 0.3158], ["O", 0.678, 0.1115, 0.1692], ["O", 0.2534, 0.1361, 0.0859], ["O", 0.9556, 0.8533, 0.5984], ["Ba", 0.9739, 0.6413, 0.7351], ["Ba", 0.0463, 0.4576, 0.5196], ["O", 0.5205, 0.9279, 0.6752], ["Al", 0.2211, 0.7685, 0.0102], ["O", 0.0273, 0.1217, 0.3849], ["O", 0.0731, 0.2526, 0.5203], ["Al", 0.6365, 0.4093, 0.117], ["Al", 0.7987, 0.3114, 0.0444], ["Al", 0.1591, 0.1472, 0.2044], ["O", 0.8716, 0.4265, 0.9925], ["O", 0.4039, 0.3756, 0.6521], ["O", 0.4426, 0.2335, 0.002], ["O", 0.0658, 0.4735, 0.1513], ["O", 0.5499, 0.7545, 0.9737], ["O", 0.6386, 0.9906, 0.3863], ["O", 0.0448, 0.2352, 0.1209], ["Ba", 0.7743, 0.8283, 0.4595], ["O", 0.5642, 0.2596, 0.7892], ["Ba", 0.3085, 0.6699, 0.4816], ["O", 0.6429, 0.325, 0.5984], ["O", 0.1811, 0.9128, 0.0196], ["O", 0.2549, 0.4646, 0.4649], ["Al", 0.36, 0.7778, 0.24], ["Al", 0.7122, 0.102, 0.3134], ["O", 0.5957, 0.2015, 0.3483], ["O", 0.7086, 0.4082, 0.3934], ["O", 0.0121, 0.0423, 0.9695], ["Ba", 0.7971, 0.214, 0.738], ["Al", 0.0482, 0.347, 0.2203], ["O", 0.7809, 0.5993, 0.8322], ["O", 0.4086, 0.9561, 0.0035], ["Al", 0.8132, 0.3334, 0.3181], ["Al", 0.1108, 0.3924, 0.8548], ["Ba", 0.0307, 0.6877, 0.2734], ["Al", 0.2632, 0.9549, 0.3957], ["Al", 0.8229, 0.8846, 0.1755], ["Ba", 0.5109, 0.133, 0.5423], ["O", 0.9861, 0.8168, 0.8854], ["O", 0.8464, 0.1801, 0.0101], ["O", 0.9618, 0.8487, 0.1169], ["O", 0.8669, 0.321, 0.5466], ["Al", 0.5195, 0.9029, 0.3883], ["O", 0.6719, 0.5344, 0.0544], ["O", 0.4795, 0.8642, 0.2518], ["Al", 0.423, 0.8121, 0.9862], ["Al", 0.9783, 0.7473, 0.0102], ["O", 0.4081, 0.7221, 0.6591], ["O", 0.2772, 0.1064, 0.8749], ["O", 0.8941, 0.0944, 0.5758], ["Al", 0.3049, 0.2273, 0.9594], ["Al", 0.7484, 0.4049, 0.539], ["O", 0.2896, 0.2244, 0.5058], ["Al", 0.544, 0.3694, 0.6959], ["Al", 0.0545, 0.955, 0.0782], ["O", 0.4551, 0.37, 0.4226], ["Al", 0.984, 0.9595, 0.8498], ["O", 0.9497, 0.3793, 0.3206], ["O", 0.86, 0.9911, 0.7777], ["O", 0.2477, 0.8362, 0.3093], ["O", 0.8403, 0.9955, 0.2722], ["O", 0.3375, 0.7566, 0.0974], ["Ba", 0.4677, 0.0932, 0.1898], ["O", 0.6553, 0.7277, 0.6766], ["Ba", 0.3305, 0.4497, 0.2554], ["O", 0.1655, 0.2799, 0.2854], ["Al", 0.0647, 0.8323, 0.5005], ["Al", 0.5668, 0.2226, 0.9271], ["O", 0.5525, 0.7909, 0.4744], ["Ba", 0.3809, 0.5655, 0.7979], ["Ba", 0.6664, 0.8847, 0.8453], ["O", 0.5775, 0.5035, 0.7448], ["O", 0.6577, 0.3184, 0.0011], ["Al", 0.2811, 0.0194, 0.9912], ["O", 0.2334, 0.0859, 0.3272], ["Al", 0.6911, 0.5901, 0.7127], ["Al", 0.5334, 0.7912, 0.6216], ["O", 0.1072, 0.6954, 0.053], ["Al", 0.9463, 0.9873, 0.6538], ["O", 0.0817, 0.6873, 0.4915], ["Al", 0.7849, 0.5515, 0.9672], ["O", 0.7701, 0.9337, 0.0492], ["O", 0.8186, 0.1955, 0.3675], ["O", 0.764, 0.3518, 0.18], ["O", 0.0015, 0.8753, 0.3748], ["Al", 0.1676, 0.1967, 0.4194], ["O", 0.4025, 0.9763, 0.4366], ["O", 0.3905, 0.6447, 0.2867], ["Al", 0.3456, 0.3629, 0.5175], ["O", 0.7876, 0.7666, 0.2492], ["O", 0.0648, 0.5195, 0.9077], ["O", 0.0682, 0.0285, 0.1968], ["O", 0.3079, 0.7667, 0.8925], ["Ba", 0.1725, 0.2053, 0.6995], ["O", 0.0699, 0.0008, 0.738], ["O", 0.2402, 0.3454, 0.9109], ["Al", 0.9956, 0.5113, 0.0315], ["O", 0.0247, 0.27, 0.8766], ["O", 0.7787, 0.5315, 0.6075], ["Al", 0.735, 0.0743, 0.0434], ["O", 0.6441, 0.0984, 0.9332], ["O", 0.1888, 0.9113, 0.5175], ["O", 0.5401, 0.4061, 0.2196], ["Al", 0.9943, 0.1883, 0.9908], ["O", 0.8975, 0.6292, 0.0324], ["Ba", 0.6006, 0.6881, 0.182], ["Al", 0.576, 0.3453, 0.3523], ["O", 0.1155, 0.4234, 0.7138]]}, "structure_after_r2scan": {"lattice_angstrom": [[11.912, -0.24, -0.103], [-0.24, 11.787, 0.407], [-0.103, 0.407, 12.205]], "sites_fractional": [["Ba", 0.305, 0.9161, 0.7127], ["Al", 0.9274, 0.1965, 0.4796], ["Al", 0.9779, 0.0004, 0.319], ["O", 0.675, 0.1064, 0.1681], ["O", 0.2528, 0.1431, 0.0872], ["O", 0.9602, 0.8579, 0.6004], ["Ba", 0.9902, 0.6434, 0.7321], ["Ba", 0.0466, 0.4577, 0.5155], ["O", 0.5261, 0.9345, 0.6731], ["Al", 0.2126, 0.7693, 0.0207], ["O", 0.0222, 0.1052, 0.4012], ["O", 0.0685, 0.2491, 0.5186], ["Al", 0.6339, 0.4047, 0.1042], ["Al", 0.8029, 0.3082, 0.0508], ["Al", 0.1591, 0.1531, 0.2035], ["O", 0.8833, 0.427, 0.0006], ["O", 0.4009, 0.3517, 0.6366], ["O", 0.4477, 0.2392, 0.9989], ["O", 0.0841, 0.4816, 0.151], ["O", 0.5309, 0.7491, 0.9661], ["O", 0.6466, 0.9837, 0.3908], ["O", 0.047, 0.2449, 0.1176], ["Ba", 0.7717, 0.8088, 0.4698], ["O", 0.5661, 0.2571, 0.7871], ["Ba", 0.3163, 0.6571, 0.4953], ["O", 0.6398, 0.3275, 0.5935], ["O", 0.1792, 0.9138, 0.0407], ["O", 0.255, 0.4532, 0.4534], ["Al", 0.3635, 0.7725, 0.2462], ["Al", 0.7151, 0.0985, 0.3094], ["O", 0.6013, 0.2009, 0.3387], ["O", 0.7059, 0.4142, 0.3813], ["O", 0.0176, 0.0502, 0.9702], ["Ba", 0.7953, 0.2155, 0.7361], ["Al", 0.0475, 0.3514, 0.2172], ["O", 0.7878, 0.5816, 0.819], ["O", 0.4086, 0.9629, 0.0196], ["Al", 0.8114, 0.3386, 0.3151], ["Al", 0.1119, 0.4026, 0.8529], ["Ba", 0.0126, 0.6755, 0.2832], ["Al", 0.267, 0.9512, 0.3921], ["Al", 0.8198, 0.8761, 0.1836], ["Ba", 0.5192, 0.129, 0.5351], ["O", 0.9981, 0.8287, 0.8898], ["O", 0.8472, 0.1759, 0.0195], ["O", 0.9572, 0.8472, 0.1212], ["O", 0.861, 0.3253, 0.5314], ["Al", 0.523, 0.8971, 0.3872], ["O", 0.6691, 0.5354, 0.0366], ["O", 0.4894, 0.8578, 0.2525], ["Al", 0.4154, 0.8199, 0.9949], ["Al", 0.9709, 0.7568, 0.0122], ["O", 0.4045, 0.7268, 0.6763], ["O", 0.2765, 0.1138, 0.8814], ["O", 0.8743, 0.0935, 0.5787], ["Al", 0.3073, 0.2358, 0.9592], ["Al", 0.7437, 0.4114, 0.5268], ["O", 0.284, 0.2069, 0.5034], ["Al", 0.5386, 0.3652, 0.6873], ["Al", 0.0522, 0.9609, 0.0854], ["O", 0.4533, 0.3563, 0.4076], ["Al", 0.994, 0.9737, 0.8502], ["O", 0.9487, 0.3927, 0.3087], ["O", 0.8644, 0.9927, 0.7814], ["O", 0.254, 0.8305, 0.3128], ["O", 0.838, 0.9888, 0.2723], ["O", 0.3329, 0.7483, 0.1062], ["Ba", 0.4632, 0.0949, 0.1962], ["O", 0.657, 0.7316, 0.6812], ["Ba", 0.3216, 0.4552, 0.2479], ["O", 0.158, 0.2772, 0.288], ["Al", 0.0658, 0.8304, 0.5042], ["Al", 0.5695, 0.2201, 0.9248], ["O", 0.5417, 0.785, 0.4852], ["Ba", 0.4212, 0.5892, 0.8408], ["Ba", 0.6676, 0.8874, 0.8465], ["O", 0.5731, 0.5019, 0.7302], ["O", 0.6639, 0.3162, 0.9959], ["Al", 0.2803, 0.024, 0.0001], ["O", 0.2281, 0.0832, 0.3248], ["Al", 0.6945, 0.5877, 0.7023], ["Al", 0.5317, 0.7951, 0.6289], ["O", 0.0944, 0.6884, 0.0581], ["Al", 0.9447, 0.9904, 0.6549], ["O", 0.0798, 0.6831, 0.5105], ["Al", 0.7907, 0.543, 0.9584], ["O", 0.7578, 0.9226, 0.0593], ["O", 0.8234, 0.1947, 0.361], ["O", 0.758, 0.3499, 0.178], ["O", 1.0, 0.8634, 0.3759], ["Al", 0.1586, 0.1858, 0.4221], ["O", 0.4102, 0.9786, 0.4203], ["O", 0.3973, 0.6391, 0.3001], ["Al", 0.3458, 0.3478, 0.5026], ["O", 0.7886, 0.7497, 0.259], ["O", 0.0745, 0.5288, 0.9062], ["O", 0.0593, 0.035, 0.199], ["O", 0.2964, 0.7849, 0.9034], ["Ba", 0.1879, 0.2256, 0.7], ["O", 0.0733, 0.0155, 0.7328], ["O", 0.2452, 0.3571, 0.9061], ["Al", 0.0144, 0.5327, 0.0323], ["O", 0.0228, 0.2766, 0.873], ["O", 0.7708, 0.5424, 0.5884], ["Al", 0.7304, 0.0675, 0.048], ["O", 0.6443, 0.0938, 0.9334], ["O", 0.1956, 0.9072, 0.5158], ["O", 0.5364, 0.4099, 0.2045], ["Al", 0.994, 0.1958, 0.9921], ["O", 0.8927, 0.632, 0.0242], ["Ba", 0.6, 0.6747, 0.1796], ["Al", 0.574, 0.3448, 0.3371], ["O", 0.1085, 0.4389, 0.7124]]}, "run_times": ["r²SCAN and HSE06 on the channel's crystal in our DFT code (8 atoms): 8 s on 16 vCPUs (Intel Xeon).", "melt and quench of the insulator on the channel with PET-MAD, 10 runs (281 atoms): 620 to 1,746 s each on 16 vCPUs (AMD EPYC, Intel Xeon).", "r²SCAN relaxation of the stack in our DFT code, 10 runs (377 atoms): 196 to 502 s each on 16 vCPUs (Intel Xeon).", "melt, quench and vibrations of the glass with PET-MAD, on its energy's gradient, 6 runs (113 atoms): 2,256 to 2,807 s each on 4 vCPUs (Intel Xeon).", "r²SCAN relaxation of the glass in our DFT code, 6 runs (113 atoms): 112 to 274 s each on 16 vCPUs (AMD EPYC, Intel Xeon).", "levels of the glass in our DFT code, once with HSE06 and twice with dielectric-dependent PBE0, 6 runs (113 atoms): 179 to 450 s each on 16 vCPUs (AMD EPYC, Intel Xeon)."]}